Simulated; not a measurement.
{"formula": "LaRhGa4Ge2", "space_group": "P4/mmm", "property": "orbital make-up of the electronic states", "method": {"name": "r²SCAN, with Löwdin's projections of the states", "program": "our DFT code", "known_error": "In our tests on 61 crystals, our DFT code and VASP agreed within 0.05 eV on a centre and 1 point on a share nine times in ten, but another choice of orbitals often changes a share by 10 to 60% of itself, and typically moves a centre by 0.1 eV, or by 0.3 for an early metal's d and 0.7 for a metal's p."}, "notes": ["Our DFT code projects the states on free atoms' orbitals, made orthogonal by Löwdin's method, and our own script averages over energy, so counts and shares are approximate.", "A shell's centre is the mean energy of the middle 80% of its filled states, over all its element's atoms, and its marks are the means around their 10% and 90% points. Its count includes its share of the bonds, so a formally empty shell has one too.", "Energies are from the Fermi level, and states are counted down to −12 eV, or −17 for La 5d, Ga 4s, Ga 4p, Ge 4s and Ge 4p. A shell may have gaps between its marks, so its centre is a mean and needn't be a level. Weight in a distant band can pull a mark far out, and the centre too.", "Densities of states are of both spins, and are converged to about 5%, except beside narrow peaks and in dips. Those at the Fermi level are averaged over about 0.1 eV, so beside a steep edge they take in its tail.", "The rest of the states lies in shells that aren't named, such as most elements' outer s, or in no orbital, as between the atoms. Most metals' empty p shells aren't projected on, so their neighbours' counts and shares take in part of that weight.", "The d shell of La is wide enough to take in part of the neighbours' states, so its weight in the filled states and at the Fermi level can be too high.", "The f shell of La is empty in the free atom, so its count is mixed in from other states, and its weight in the filled states and at the Fermi level depends much on the projection."], "structure": {"cell": {"a": 4.394, "c": 7.87}, "sites": [["La", "1a", 0, 0, 0], ["Rh", "1b", 0, 0, 0.5], ["Ga", "4i", 0, 0.5, 0.335], ["Ge", "2h", 0.5, 0.5, 0.1524]], "relaxed_in": "r²SCAN", "starting_structure": "a calculated one, made by putting other elements into a structure from the Materials Project or the Crystallography Open Database and relaxing it with the learned potential PET-OMat"}, "values": {"filled_shells": {"La 5d": {"electrons_per_atom": 2.1, "centre_eV": -2.96, "lower_mark_eV": -8.6, "upper_mark_eV": -0.5}, "La 4f": {"electrons_per_atom": 0.2, "centre_eV": -1.28, "lower_mark_eV": -4.9, "upper_mark_eV": -0.2}, "Rh 4d": {"electrons_per_atom": 8.4, "centre_eV": -2.85, "lower_mark_eV": -4.9, "upper_mark_eV": -1.5}, "Ga 4s": {"electrons_per_atom": 1.1, "centre_eV": -6.63, "lower_mark_eV": -10.3, "upper_mark_eV": -1.7}, "Ga 4p": {"electrons_per_atom": 1.9, "centre_eV": -3.95, "lower_mark_eV": -9.3, "upper_mark_eV": -0.8}, "Ge 4s": {"electrons_per_atom": 1.3, "centre_eV": -9.08, "lower_mark_eV": -11.5, "upper_mark_eV": -3.4}, "Ge 4p": {"electrons_per_atom": 2.7, "centre_eV": -3.89, "lower_mark_eV": -8.1, "upper_mark_eV": -1.1}}, "states_at_the_fermi_level_per_eV_per_atom": 0.29, "mean_states_per_eV_per_atom_in_ranges_from_the_fermi_level": {"−1.5 to 0 eV": 0.36, "−0.3 to 0 eV": 0.34, "0 to 0.3 eV": 0.27, "0 to 1.5 eV": 0.37}, "shares_at_the_fermi_level_percent": {"Ga 4p": 38, "Ge 4p": 16, "Ga 4s": 14, "La 5d": 12, "La 4f": 7, "Rh 4d": 6, "Ge 4s": 3, "the rest": 4}, "states_at_the_fermi_level_per_eV_per_atom_of_its_element": {"La 5d": 0.29, "La 4f": 0.17, "Rh 4d": 0.13, "Ga 4s": 0.081, "Ga 4p": 0.22, "Ge 4s": 0.032, "Ge 4p": 0.18}}, "ground_state": {"method": "r²SCAN", "program": "our DFT code", "energy_above_hull_meV_per_atom": 23, "magnetic_order": "none"}, "notes_on_the_results": {"notes": ["Within 1.5 eV of the Fermi level the density of states, per eV and atom and averaged over about 0.1 eV, is highest (0.95) at the upper end of that range. Within 1.5 eV of the Fermi level it is lowest (0.25) at −0.05 eV."]}, "run_times": {"this_property": ["Our DFT code, r²SCAN single point with density of states (8 atoms, 320 k-points, 2,025-point k-mesh for the density of states): 15 s on 16 vCPUs (AMD EPYC)."]}}